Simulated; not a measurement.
{"formula": "Ag2GaSn", "space_group": "P2_1/m", "property": "Mössbauer parameters", "of": {"nucleus": "119Sn"}, "method": {"name": "r²SCAN", "program": "dft", "known_error": "In our tests its isomer shifts missed 27 measured ones by 0.12 mm/s on average, and its splittings were typically a quarter off, and too large for tin(II)."}, "notes": ["The parameters are for atoms at rest. Velocities are for the γ ray of 23.87 keV. The splitting has the sign of eQVzz, for the excited level's tabulated quadrupole moment Q of −132 mb (Stone, IAEA, INDC(NDS)-0833, 2021).", "The isomer shift is against CaSnO₃ or SnO₂, from the density at the nucleus by a straight line that is fitted to the measured shifts of 27 sites. How well it ranks similar crystals hasn't been tested.", "Spin–orbit coupling is left out, which can move the gradients at and beside Sn. In our tests it moved some heavy elements' by next to nothing, and Bi's in Bi₂Se₃ by over half.", "The remaining notes are on the crystal's structure and ground state.", "r²SCAN puts grey tin, the reference for Sn, about 0.1 eV per atom too far below white tin, the metal (against the real difference in Mehl et al., arXiv:2010.07168). So a metal's formation energy can be about 0.1 eV too high for each Sn atom, as our fit to measured intermetallics also finds, with a wide scatter. That changes its energy above the hull only where elemental Sn is a competing phase."], "values": {"sites": {"Sn": {"isomer_shift_mm_per_s": 2.43, "quadrupole_splitting_mm_per_s": 0.74, "Vzz_1e21_V_per_m2": -8.95, "asymmetry": 0.14, "Vzz_axis": "at 30° to its shortest bond (to Ag)"}}}, "structure": {"cell": {"a": 4.516, "b": 5.581, "c": 6.682, "beta": 105.65}, "sites": [["Ag", "4f", 0.221, 0.0012, 0.2156], ["Ga", "2e", 0.6681, 0.25, 0.1114], ["Sn", "2e", 0.2028, 0.25, 0.6018]], "relaxed_in": "r²SCAN", "starting_structure": "a calculated one from the Alexandria database"}, "ground_state": {"method": "r²SCAN", "program": "dft", "energy_above_hull_meV_per_atom": 95, "magnetic_order": "none"}, "notes_on_the_results": {"notes": ["By Löwdin's projections, Sn's valence shell holds 1.64 s and 2.69 p electrons, of which the p orbital along the axis of Vzz holds 1.03 electrons, and the two across it 0.83 each on average. These counts move charge from anions to cations, so they compare only between sites with like neighbours, and to about 0.03 electron. In our tests such counts followed large changes of a gradient, but not always those of about 10%. In a few test crystals an s electron was worth about +3.6 mm/s of shift, and a p electron −0.4."]}, "run_times": {"this_property": ["r²SCAN single point with electric field gradients, 2 runs (8 atoms): 16 s (1,120 k-points) and 32 s (2,340 k-points) on 16 vCPUs.", "r²SCAN single point (8 atoms, 528 k-points): 15 s on 16 vCPUs (AMD EPYC).", "Together these used 17 vCPU-minutes."]}}